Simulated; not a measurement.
{"material": "amorphous SiO₂/largely crystalline HfO₂ with an oxide layer of 75% Ge and 25% Dy", "family": "dipole layers between amorphous silica and largely crystalline hafnia", "design": {"dopant": "Dy", "codopant": "Ge", "share": 75}, "added_cations_1e14_per_cm2": {"Dy": 1.81, "Ge": 5.44}, "method": "Learned potentials made this structure. NEP89 quenched the two films, and PET-MAD relaxed them, and then, with every mass set to 25 u, melted the middle of the stack at 5000 K, held it at 3200 K for 4.5 ps, cooled it to 1400 K in 9 ps and then to 100 K, and relaxed it. r²SCAN in our DFT code at 500 eV (PAW, Γ point, dipole correction) then relaxed it for up to 12 steps, towards 0.12 eV/Å. Atoms tagged 0 stayed where the potentials put them, and those tagged 2 moved as one body. The undoped stacks' and crystalline oxides' values were calculated beforehand in our DFT code, with the same PAW files. A threshold shift is the vacuum step of a blank, which is the same stack with a layer of HfO₂, less this stack's. The learned potential is poor for open 4f shells, so it melted Y in place of Dy, and only the DFT relaxation tells the two apart. There Dy is trivalent, with its 4f electrons held in the core, so their levels are left out of the gap.", "check_against_measurements": "This method missed its check: for six elements, differences between mean shifts were 0.32 V off, where 0.25 was allowed and predicting no change gives 0.44. That supports a large change's direction, and not its size. The other quantities are unchecked. Measured with Dy alone, in other stacks: about −0.25 V from a 1 nm cap, of which an unknown share reached the interface (Van Elshocht et al., Journal of Vacuum Science and Technology B 27, 209, 2009). No measured shift was compared for Ge.", "limits": "There is no silicon channel, gate metal or fixed charge, and the layer was put at the interface by hand. The potentials have no explicit long-range electrostatics. PET-MAD's energies favour large dipoles more than r²SCAN's do, so it probably exaggerates differences between layers. The slab's free faces can set its gap. The melt's height is fixed by an assumed volume for each oxide, which the added thickness mostly repeats.", "note": "This is one small glass. Its step scatters from glass to glass by 0.6 to 1.2 V, depending on the layer, so only the mean of many is a prediction. A state's shares are as our DFT code divides it among the atoms, and another division would give other shares.", "caution": "Some of these results are doubtful; see the notes after them.", "zero_of_the_shifts": "The blank only adds HfO₂ to HfO₂, which should shift nothing, yet its vacuum step lies 0.26 ± 0.05 V from that of the stack with no layer, for an unknown cause. So the zero of these shifts is unsure by about that much, and those from the blank were mostly more negative than the measured ones. This layer's mean shift is negative from the blank and positive from the stack with no layer, so the calculation doesn't show which way it moves a threshold.", "threshold_shift_of_all_cells_V": {"mean": -0.14, "standard_error": 0.072, "cells": 127, "mean_from_the_stack_with_no_layer": 0.128}, "r2SCAN": {"vacuum_step_hafnia_less_silica_eV": -0.591, "slab_gap_eV": 3.557, "highest_filled_state_shares": {"O": 0.94, "Si": 0.0, "Hf": 0.05, "Dy": 0.0, "Ge": 0.0}, "lowest_empty_state_shares": {"O": 0.59, "Si": 0.07, "Hf": 0.03, "Dy": 0.01, "Ge": 0.3}, "threshold_shift_V": -0.36, "largest_force_left_eV_per_angstrom": 0.068, "dopants": {"Dy": {"effective_coordination_number": 5.12, "oxygen_bond_angstrom": 2.253, "share_of_its_oxygens_on_Si": 0.22, "share_of_its_oxygens_on_Hf": 0.56}, "Ge": {"effective_coordination_number": 3.97, "oxygen_bond_angstrom": 1.758, "share_of_its_oxygens_on_Si": 0.36, "share_of_its_oxygens_on_Hf": 0.45}}, "Si_O_Si_bridges": 42, "oxygens_on_one_Si": 12, "O_O_bonds": 0}, "structure_from_the_learned_potentials": {"cell_angstrom": [10.5, 10.5, 29.0], "elements": "O O O O Si O O Si O O O Si O O Si O O Si O O O O O O O O O O Si O Si O Si O O Si O Si O O O O Si O Si O O Si O O Si Si Si O O Si O O O O O Si Si O Si Si O Si Si Si O O O O O O O O O O Hf Hf Hf Hf Hf O Hf O O Hf Hf O O O O O O O O Hf O O O Hf Hf O Hf O O Hf Hf O Hf O O Hf O O O O O O Hf O O Hf Hf Hf O O Hf Hf Hf O Hf O O O O O O O O O O O O O Dy O O Ge Ge Ge O Dy O O O O O Ge Ge O Ge O O", "tags": "01000010101100001000110010110110011101110110101010101000111111100011011021212121222121112212122222112212122111122221211112211211211122221111122111111111111111111111111", "positions_angstrom": [[1.927, 1.31, 7.642], [6.824, 10.058, 12.212], [3.949, 4.829, 5.871], [0.362, 1.265, 5.521], [1.901, 1.433, 6.009], [4.692, 8.739, 5.387], [7.515, 3.204, 15.267], [2.369, 4.428, 6.001], [2.42, 9.915, 16.323], [0.579, 6.617, 7.444], [8.74, 5.488, 11.274], [6.07, 3.226, 14.489], [9.398, 4.539, 7.222], [5.057, 4.369, 8.071], [8.849, 8.543, 6.066], [2.846, 0.21, 5.494], [2.731, 9.908, 13.706], [0.757, 1.27, 8.758], [10.086, 7.746, 5.345], [2.122, 8.178, 5.866], [7.303, 8.44, 14.111], [10.049, 7.481, 10.067], [7.41, 8.107, 5.434], [7.438, 3.297, 8.447], [5.7, 2.535, 10.17], [5.612, 6.641, 6.68], [4.686, 8.088, 9.755], [2.779, 9.213, 11.228], [5.364, 5.053, 6.64], [0.698, 5.846, 11.973], [2.306, 5.372, 12.131], [6.166, 9.104, 7.505], [8.04, 3.655, 6.97], [3.28, 1.927, 9.875], [0.179, 5.038, 9.547], [8.76, 8.065, 9.214], [9.86, 1.13, 7.954], [8.898, 2.367, 15.023], [4.382, 0.694, 11.822], [0.859, 2.523, 9.796], [2.357, 2.89, 5.447], [7.012, 7.272, 11.836], [7.333, 6.142, 10.745], [6.804, 4.389, 6.159], [2.097, 2.453, 10.843], [1.598, 4.3, 7.456], [4.875, 8.332, 12.473], [5.981, 8.136, 6.197], [8.735, 1.288, 11.435], [1.528, 5.65, 5.246], [4.692, 1.289, 10.328], [9.491, 1.085, 6.366], [6.099, 3.8, 9.242], [8.904, 10.156, 5.915], [3.611, 9.394, 7.693], [0.962, 7.053, 5.927], [2.265, 5.174, 13.753], [8.434, 9.468, 9.924], [7.601, 6.941, 9.365], [0.49, 0.032, 9.906], [6.298, 4.979, 10.362], [6.47, 8.548, 12.676], [3.892, 8.022, 11.198], [8.875, 8.168, 7.64], [4.966, 9.235, 8.584], [0.256, 5.11, 7.96], [3.234, 6.533, 11.481], [10.162, 6.001, 10.712], [3.306, 9.262, 6.093], [2.935, 0.015, 12.241], [5.221, 0.12, 9.368], [8.444, 2.309, 6.146], [2.579, 6.738, 23.692], [9.829, 2.956, 19.656], [2.575, 1.489, 23.695], [0.865, 6.343, 18.159], [6.077, 9.178, 23.751], [3.144, 3.031, 19.596], [4.324, 1.528, 21.741], [6.393, 7.822, 18.989], [9.578, 5.367, 22.22], [4.328, 2.782, 23.325], [0.828, 8.03, 23.322], [9.94, 4.742, 18.358], [7.826, 8.031, 23.322], [8.538, 1.014, 14.144], [0.494, 7.466, 19.786], [8.814, 6.52, 17.633], [7.826, 1.531, 21.74], [0.828, 2.78, 23.323], [1.19, 2.096, 19.644], [2.578, 9.179, 23.754], [2.388, 8.257, 19.781], [0.829, 4.252, 21.934], [0.823, 1.53, 21.739], [2.578, 3.93, 23.752], [9.576, 6.735, 23.693], [7.825, 6.781, 21.738], [7.949, 4.099, 18.356], [10.476, 7.303, 16.539], [6.076, 6.737, 23.692], [9.578, 3.926, 23.746], [2.69, 0.504, 20.083], [2.58, 0.117, 22.226], [9.658, 10.477, 17.357], [6.077, 1.488, 23.695], [6.077, 5.367, 22.222], [6.292, 1.812, 18.064], [9.809, 5.678, 20.097], [6.966, 5.891, 18.33], [4.72, 1.628, 19.677], [7.827, 9.504, 21.935], [6.077, 0.117, 22.225], [9.578, 9.175, 23.746], [6.078, 3.929, 23.749], [7.67, 9.288, 19.55], [4.325, 6.778, 21.736], [5.671, 5.614, 19.878], [3.942, 0.93, 17.853], [6.076, 2.893, 20.322], [3.699, 5.531, 17.769], [4.327, 4.252, 21.935], [4.327, 8.029, 23.322], [1.259, 3.716, 18.233], [7.939, 9.372, 17.544], [7.828, 2.782, 23.323], [2.52, 9.783, 18.31], [7.774, 2.391, 19.492], [4.327, 9.502, 21.936], [2.636, 5.672, 20.121], [0.198, 5.171, 14.248], [4.202, 7.073, 19.515], [9.579, 0.117, 22.223], [0.831, 9.503, 21.936], [2.578, 5.367, 22.222], [7.827, 4.253, 21.934], [9.731, 9.159, 15.562], [9.621, 6.906, 14.309], [6.078, 0.038, 20.135], [0.864, 0.773, 18.277], [0.081, 5.182, 16.144], [9.578, 1.485, 23.695], [0.826, 6.778, 21.738], [8.732, 0.583, 19.172], [9.738, 9.267, 12.483], [6.33, 2.307, 13.119], [4.154, 8.514, 18.046], [9.881, 3.383, 14.181], [4.168, 5.723, 15.501], [1.649, 7.434, 15.306], [2.447, 3.93, 11.42], [2.704, 4.551, 18.779], [9.574, 10.3, 10.972], [5.268, 1.292, 16.704], [5.452, 4.657, 14.159], [5.965, 8.531, 16.653], [6.002, 6.244, 16.685], [9.459, 1.742, 16.403], [9.45, 8.645, 20.138], [1.904, 1.29, 11.995], [4.292, 7.882, 15.168], [7.522, 1.087, 12.725], [2.785, 8.797, 15.09], [5.758, 10.463, 15.777], [9.113, 8.595, 14.009], [0.459, 8.82, 17.884], [4.961, 2.636, 15.594]]}, "structure_after_r2SCAN": {"cell_angstrom": [10.5, 10.5, 29.0], "elements": "O O O O Si O O Si O O O Si O O Si O O Si O O O O O O O O O O Si O Si O Si O O Si O Si O O O O Si O Si O O Si O O Si Si Si O O Si O O O O O Si Si O Si Si O Si Si Si O O O O O O O O O O Hf Hf Hf Hf Hf O Hf O O Hf Hf O O O O O O O O Hf O O O Hf Hf O Hf O O Hf Hf O Hf O O Hf O O O O O O Hf O O Hf Hf Hf O O Hf Hf Hf O Hf O O O O O O O O O O O O O Dy O O Ge Ge Ge O Dy O O O O O Ge Ge O Ge O O", "tags": "01000010101100001000110010110110011101110110101010101000111111100011011021212121222121112212122222112212122111122221211112211211211122221111122111111111111111111111111", "positions_angstrom": [[1.927, 1.31, 7.642], [6.911, 10.25, 12.134], [3.949, 4.829, 5.871], [0.362, 1.265, 5.521], [1.901, 1.433, 6.009], [4.692, 8.739, 5.387], [7.78, 3.556, 14.939], [2.369, 4.428, 6.001], [2.72, 10.292, 16.095], [0.579, 6.617, 7.444], [8.792, 5.561, 11.325], [6.329, 3.621, 14.186], [9.398, 4.539, 7.222], [5.057, 4.369, 8.071], [8.849, 8.543, 6.066], [2.846, 0.21, 5.494], [2.739, 10.016, 13.523], [0.757, 1.27, 8.758], [10.086, 7.746, 5.345], [2.122, 8.178, 5.866], [7.452, 8.685, 14.032], [10.079, 7.53, 10.047], [7.41, 8.107, 5.434], [7.438, 3.297, 8.447], [5.749, 2.578, 10.149], [5.612, 6.641, 6.68], [4.777, 8.075, 9.712], [2.892, 9.333, 11.071], [5.364, 5.053, 6.64], [0.816, 5.959, 11.887], [2.425, 5.473, 12.032], [6.166, 9.104, 7.505], [8.04, 3.655, 6.97], [3.335, 2.021, 9.764], [0.158, 5.058, 9.542], [8.776, 8.092, 9.212], [9.86, 1.13, 7.954], [9.137, 2.673, 14.743], [4.433, 0.82, 11.758], [0.878, 2.572, 9.728], [2.357, 2.89, 5.447], [7.115, 7.411, 11.818], [7.377, 6.199, 10.786], [6.804, 4.389, 6.159], [2.154, 2.566, 10.727], [1.598, 4.3, 7.456], [4.985, 8.496, 12.378], [5.981, 8.136, 6.197], [8.763, 1.433, 11.2], [1.528, 5.65, 5.246], [4.726, 1.355, 10.251], [9.491, 1.085, 6.366], [6.128, 3.853, 9.247], [8.904, 10.156, 5.915], [3.611, 9.394, 7.693], [0.962, 7.053, 5.927], [2.45, 5.32, 13.643], [8.442, 9.517, 9.863], [7.644, 6.949, 9.377], [0.545, 0.046, 9.868], [6.353, 5.026, 10.373], [6.581, 8.732, 12.605], [3.982, 8.127, 11.144], [8.875, 8.168, 7.64], [4.966, 9.235, 8.584], [0.256, 5.11, 7.96], [3.339, 6.647, 11.412], [10.196, 6.057, 10.7], [3.306, 9.262, 6.093], [2.979, 0.138, 12.097], [5.221, 0.145, 9.326], [8.444, 2.309, 6.146], [2.939, 7.389, 23.422], [10.17, 3.464, 19.39], [2.935, 2.14, 23.425], [1.234, 6.801, 17.903], [6.437, 9.829, 23.48], [3.489, 3.62, 19.333], [4.684, 2.179, 21.47], [6.721, 8.342, 18.727], [9.938, 6.018, 21.95], [4.687, 3.432, 23.054], [1.188, 8.681, 23.052], [10.266, 5.217, 18.152], [8.186, 8.682, 23.052], [8.738, 1.312, 13.901], [0.839, 8.004, 19.498], [9.138, 7.06, 17.467], [8.186, 2.182, 21.47], [1.187, 3.431, 23.053], [1.551, 2.628, 19.362], [2.938, 9.829, 23.484], [2.733, 8.825, 19.517], [1.189, 4.903, 21.664], [1.183, 2.18, 21.468], [2.938, 4.58, 23.482], [9.936, 7.386, 23.422], [8.184, 7.431, 21.468], [8.281, 4.606, 18.112], [10.761, 7.718, 16.334], [6.435, 7.388, 23.422], [9.937, 4.577, 23.476], [3.05, 1.101, 19.822], [2.94, 0.768, 21.955], [9.978, 10.913, 17.159], [6.437, 2.139, 23.425], [6.437, 6.018, 21.951], [6.609, 2.344, 17.774], [10.162, 6.242, 19.85], [7.311, 6.39, 18.102], [5.05, 2.219, 19.397], [8.187, 10.154, 21.664], [6.437, 0.768, 21.955], [9.938, 9.826, 23.476], [6.438, 4.58, 23.479], [7.986, 9.803, 19.346], [4.685, 7.429, 21.465], [6.023, 6.186, 19.657], [4.234, 1.477, 17.575], [6.419, 3.475, 20.018], [4.069, 6.047, 17.507], [4.687, 4.902, 21.665], [4.687, 8.68, 23.052], [1.603, 4.232, 17.978], [8.213, 9.919, 17.33], [8.188, 3.432, 23.053], [2.866, 10.321, 18.074], [8.105, 2.886, 19.234], [4.687, 10.152, 21.666], [2.985, 6.267, 19.849], [0.414, 5.453, 14.145], [4.578, 7.65, 19.28], [9.939, 0.767, 21.953], [1.191, 10.154, 21.666], [2.938, 6.017, 21.952], [8.187, 4.904, 21.663], [9.969, 9.518, 15.358], [9.847, 7.208, 14.174], [6.432, 0.635, 19.868], [1.193, 1.264, 18.035], [0.236, 5.521, 16.023], [9.937, 2.135, 23.425], [1.186, 7.428, 21.468], [9.084, 1.077, 18.963], [9.842, 9.469, 12.352], [6.476, 2.587, 12.89], [4.526, 9.088, 17.815], [10.159, 3.663, 13.93], [4.604, 6.091, 15.298], [1.938, 7.684, 15.131], [2.526, 4.049, 11.278], [3.015, 5.134, 18.516], [9.578, 10.412, 10.858], [5.572, 1.798, 16.438], [5.8, 5.072, 13.799], [6.292, 9.032, 16.422], [6.385, 6.707, 16.428], [9.718, 2.111, 16.131], [9.791, 9.166, 19.855], [1.955, 1.41, 11.871], [4.591, 8.256, 15.021], [7.62, 1.313, 12.557], [3.032, 9.063, 14.958], [6.046, 10.966, 15.502], [9.264, 8.859, 13.895], [0.772, 9.272, 17.626], [5.227, 3.164, 15.351]]}, "notes_on_the_results": {"known_limit": "Where our DFT code holds a lanthanide's 4f shell in the core, it uses pslibrary's PAW files with an added f projector. That projector was set by agreement with VASP, so a repeat in VASP isn't wholly independent. "}, "run_times": ["melt and quench of 2 cells with the learned potential PET-MAD, 64 runs (167 atoms): 2,056 to 4,812 s each on 4 vCPUs (AMD EPYC, Intel Xeon).", "r²SCAN relaxation in our DFT code, 127 runs (167 atoms): 103 to 2,742 s each on 16 vCPUs (AMD EPYC, Intel Xeon).", "HSE06 single point in our DFT code, 4 runs (167 atoms): 572 to 2,752 s each on 16 vCPUs (AMD EPYC, Intel Xeon)."]}